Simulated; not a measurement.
{"formula": "K2Ni2HfSe4", "space_group": "P-1", "property": "band gap", "method": {"name": "HSE06, without phonons or spin–orbit coupling, but for the values that name the coupling", "program": "dft", "known_error": "In our tests on 44 magnetic insulators of 3d metals, HSE06 missed the measured gap, mostly an edge of absorption, by 0.7 eV on average, and was usually too wide."}, "notes": ["Whether the gap is direct is judged in the zone of the magnetic cell, which is twice as large as the crystal's primitive cell and folds its bands.", "HSE06 can open a false gap in a magnetic chalcogenide, pnictide or intermetallic compound of V, Cr, Fe, Co or Ni that is really a metal, or make a real gap far too wide: in one of our tests three times the measured one.", "That is with the moments along c, and is only an estimate, since a magnet's band edges may be other states in the two methods.", "The remaining notes are on the crystal's structure and ground state.", "r²SCAN's large moments can open a gap in a chalcogenide or pnictide of Fe, Co or Ni that is really a metal, as FeSe is, though a real gap may also be over twice as wide.", "r²SCAN can choose the wrong magnetic order, or give one to a crystal that really has none."], "caution": "The crystal's structure or ground state is in some doubt; see the notes after the results.", "values": {"band_gap_eV": 0.76, "gap_type": "direct", "least_direct_gap_eV": 0.76, "band_gap_with_spin_orbit_eV": 0.76, "sizes_of_the_largest_moments_within_atomic_spheres_μB": {"Ni": 0.94}}, "structure": {"cell": {"a": 3.864, "b": 7.459, "c": 7.798, "alpha": 108.54, "beta": 90.53, "gamma": 104.99}, "sites": [["K", "2i", 0.1388, 0.2674, 0.5612], ["Ni", "2i", 0.3456, 0.6196, 0.0063], ["Hf", "1a", 0, 0, 0], ["Se", "2i", 0.1758, 0.3903, 0.1822], ["Se", "2i", 0.4779, 0.957, 0.2249]], "relaxed_in": "r²SCAN", "starting_structure": "a calculated one from the Alexandria database"}, "ground_state": {"method": "r²SCAN", "program": "dft", "energy_above_hull_meV_per_atom": 43, "band_gap_eV": 0.18, "band_gap_with_spin_orbit_eV": 0.18, "magnetic_order": "antiferromagnetic"}, "notes_on_the_results": {"notes": ["Spin–orbit coupling doesn't change the gap in r²SCAN on this structure, and so is taken not to change HSE06's.", "The coupling changes the ground state's gap by at most a third, and on average narrows its direct gaps by under a third of the least one, so the bands are taken not to be inverted by it.", "The remaining notes are on the crystal's structure and ground state.", "The crystal's relaxation began in space group C2/m with 9 atoms in the primitive cell, and didn't keep that symmetry.", "Against the structure on which the magnetic orders were first compared, the lowest one's relaxation shifts atoms by up to 0.14 Å.", "The ground state's band edges weren't searched for again with spin–orbit coupling, so its gap with that may be too wide."]}, "run_times": {"this_property": ["HSE06 single point with band energies, 3 runs (18 atoms, 18 k-points, spin-polarised): from 3.1 min (bands at 6 k-points) to 3.8 min (bands at 7 k-points) on 16 vCPUs (Intel Xeon), summing to 11 min.", "PBEsol+U single point, 2 runs (18 atoms, 8 k-points, spin-polarised): 35 to 45 s each on 4 vCPUs (Intel Xeon).", "PBEsol+U search for the lowest filling of the orbitals (18 atoms, 8 k-points, spin-polarised, light settings): 3.4 min on 4 vCPUs (Intel Xeon).", "Together these used 3.1 vCPU-hours."]}}